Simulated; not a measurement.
{"material": "amorphous Si₇₈B₂₂ oxynitride with 53% N", "family": "silicate glasses and oxynitrides", "design": {"base": "Si", "second": "B", "second_percent": 22, "third": null, "third_percent": 0, "fourth": null, "fourth_percent": 0, "nitrogen": 53}, "nominal_atomic_percent": {"B": 8.82, "N": 31.75, "O": 28.16, "Si": 31.27}, "method": "One cell of this glass, which learned potentials quenched from the melt and DFT then relaxed. One cell's values scatter about the glass's. Springs kept the hot anions from pairing. So fast a quench leaves more disorder than a real glass has, and the composition may really crystallise or unmix. VASP then calculated the cells in r²SCAN+rVV10 at one k-point, without spin. A cell counts as relaxed if no force is over 0.15 eV/Å. A learned potential proposes how the ions follow a strain or a field, and directions in which it slides are pinned. That can leave one cell's modulus a fifth too high. The moduli are Voigt's averages, an upper bound. Neighbours are counted within 1.32 times the cation's usual distance to its three nearest anions, and their means are over the cations. The mean bond length averages each kind of bond's median. The formation energy is from the elements' crystals and molecules, whose runs had their own cutoff and k-meshes, with no correction. The electrons' responses are plain r²SCAN's. The spectrum is of independent electrons on a finer mesh, with the empty bands raised by HSE06's shift. Tauc's line is fitted where α is 30,000 to 200,000 per cm, and no gap is given where it ends well below the cells' lowest transitions. The index is at 633 nm, from ε∞ in a finite field, with that spectrum's dispersion.", "check_against_measurements": {"summary": "Against measurements on dense films and bulk glasses of oxides and oxynitrides, this method's mean error, and its root-mean-square error in a change, were: density 1% low and 5% (45 cases); Young's modulus 18% low and 21% (29 cases); index 1% high and 3% (34 cases); dielectric constant κ 3% low and 37% (76 cases); Tauc gap 13% low and 23% (31 cases, and 1 with no value). Over amorphous materials of all sorts, they were 1% high and 2% for 50 bond lengths, and 1% high and 13% for 53 coordination numbers. No formation energy or thermal conductivity was compared.", "properties": {"density": {"bar": "met", "least_change_taken_as_resolved": "12%"}, "Young's modulus": {"bar": "missed, with an error in a change of 21% (23% among films), against a bar of 11% and 64% for predicting no change", "least_change_taken_as_resolved": "26%"}, "refractive index": {"bar": "missed, with an error in a change of 4.1% among films, against a bar of 3.5% and 19% for predicting no change", "least_change_taken_as_resolved": "7%"}, "dielectric constant κ": {"bar": "missed, with an error in a change of 37% (45% among films), against a bar of 15% and 90% for predicting no change", "least_change_taken_as_resolved": "57%"}, "Tauc gap": {"bar": "missed, with an error in a change of 23%, against a bar of 9% and 39% for predicting no change", "least_change_taken_as_resolved": "26%"}, "mean bond length": {"bar": "missed, with an error in a change of 2.7% among films, against a bar of 2% and 22% for predicting no change", "least_change_taken_as_resolved": "4%"}, "mean coordination number": {"bar": "missed, with an error in a change of 13% (15% among films), against a bar of 10% and 69% for predicting no change", "least_change_taken_as_resolved": "17%"}}}, "caution": "Some of these results are doubtful; see the notes after them.", "atoms_in_the_cell": {"B": 9, "N": 31, "O": 27, "Si": 30}, "density_g_per_cm3": 2.505, "youngs_modulus_gpa": 138.996, "mean_coordination": 3.744, "mean_bond_length_angstrom": 1.649, "formation_energy_ev_per_atom": -1.801, "static_dielectric_constant": 5.39, "refractive_index": 1.732, "tauc_gap_ev": 4.691, "bulk_modulus_gpa": 100.235, "shear_modulus_gpa": 54.771, "electronic_dielectric_constant": 2.937, "hse06_gap_between_levels_at_gamma_ev": 3.415, "failures": [], "structure_from_the_learned_potential": {"cubic_cell_side_angstrom": 10.638, "positions_angstrom": {"B": [[8.698, 9.23, 7.337], [4.661, 8.19, 1.299], [2.447, 3.057, 10.326], [9.541, 1.946, 4.199], [0.966, 9.517, 1.804], [4.706, 5.713, 6.959], [3.718, 0.943, 5.374], [0.924, 3.215, 4.527], [6.424, 9.807, 1.162]], "N": [[7.649, 4.604, 4.711], [1.981, 2.163, 9.334], [2.26, 6.162, 10.508], [9.965, 1.909, 8.572], [7.618, 10.243, 1.84], [9.198, 10.471, 6.71], [2.428, 0.33, 5.067], [1.243, 0.011, 7.651], [8.365, 3.998, 9.738], [8.869, 0.201, 10.306], [7.539, 6.734, 8.867], [7.738, 8.415, 6.714], [8.172, 9.789, 4.396], [3.068, 8.759, 6.644], [1.824, 4.032, 5.325], [6.122, 10.343, 10.46], [5.76, 0.543, 3.486], [3.733, 0.411, 9.11], [10.113, 3.151, 4.8], [4.071, 2.25, 4.798], [5.417, 8.854, 8.081], [9.931, 6.325, 9.365], [4.014, 8.594, 0.024], [8.225, 1.907, 3.677], [1.51, 2.462, 3.409], [5.947, 6.315, 6.581], [3.849, 6.211, 8.072], [10.39, 0.747, 4.26], [3.81, 7.223, 1.965], [3.73, 3.681, 9.759], [8.787, 4.268, 7.293]], "O": [[3.861, 2.041, 2.139], [3.453, 2.616, 7.187], [8.715, 8.213, 0.367], [1.537, 7.717, 8.642], [8.233, 4.09, 2.015], [3.298, 4.554, 2.68], [4.532, 0.339, 6.307], [9.898, 2.472, 0.643], [7.314, 7.204, 4.371], [9.27, 8.893, 8.534], [10.257, 9.747, 1.863], [7.324, 1.733, 8.635], [1.532, 4.947, 8.594], [5.564, 8.86, 5.326], [10.312, 5.666, 5.23], [2.275, 6.387, 4.055], [0.433, 9.175, 5.435], [5.806, 8.728, 1.738], [5.096, 5.92, 3.987], [1.755, 10.359, 2.54], [1.415, 8.435, 1.093], [7.226, 2.155, 0.561], [1.906, 3.267, 0.892], [4.285, 4.725, 6.125], [1.66, 6.555, 6.484], [0.811, 0.205, 10.304], [5.935, 3.299, 3.097]], "Si": [[3.069, 5.189, 9.259], [10.321, 0.584, 7.646], [7.167, 8.634, 5.105], [7.375, 0.361, 3.363], [3.664, 6.047, 3.202], [1.394, 0.79, 3.737], [2.624, 7.34, 7.474], [1.793, 9.807, 6.158], [3.392, 3.434, 5.778], [1.991, 0.486, 9.18], [8.52, 2.898, 8.407], [4.994, 1.97, 3.351], [8.863, 7.65, 9.514], [9.201, 4.473, 5.544], [8.926, 9.714, 0.973], [2.732, 7.58, 0.665], [9.702, 10.096, 5.077], [7.499, 3.477, 3.383], [0.964, 6.303, 9.333], [6.461, 5.924, 4.89], [4.68, 9.387, 6.582], [8.427, 3.263, 0.646], [4.797, 9.674, 9.544], [8.636, 5.339, 8.726], [2.672, 3.12, 2.318], [1.337, 5.68, 5.215], [7.303, 0.931, 10.118], [3.573, 2.243, 8.714], [10.172, 1.27, 10.229], [6.588, 7.53, 7.664]]}}, "structure_relaxed_by_dft": {"cubic_cell_side_angstrom": 10.619, "positions_angstrom": {"B": [[8.69, 9.214, 7.307], [4.644, 8.189, 1.321], [2.422, 3.042, 10.308], [9.528, 1.945, 4.202], [0.959, 9.51, 1.784], [4.715, 5.694, 6.965], [3.733, 0.935, 5.351], [0.918, 3.224, 4.528], [6.394, 9.815, 1.182]], "N": [[7.633, 4.589, 4.707], [1.956, 2.133, 9.331], [2.272, 6.138, 10.49], [9.945, 1.904, 8.542], [7.602, 10.241, 1.836], [9.186, 10.443, 6.679], [2.445, 0.319, 5.042], [1.245, 0.003, 7.61], [8.363, 3.991, 9.73], [8.839, 0.199, 10.266], [7.537, 6.725, 8.853], [7.737, 8.389, 6.684], [8.161, 9.761, 4.372], [3.08, 8.743, 6.634], [1.821, 4.039, 5.321], [6.093, 10.339, 10.452], [5.741, 0.544, 3.474], [3.715, 0.392, 9.081], [10.091, 3.15, 4.806], [4.073, 2.247, 4.779], [5.426, 8.844, 8.072], [9.926, 6.311, 9.356], [4.004, 8.577, 0.032], [8.212, 1.902, 3.679], [1.504, 2.472, 3.407], [5.948, 6.3, 6.574], [3.861, 6.207, 8.067], [10.383, 0.752, 4.272], [3.786, 7.225, 1.982], [3.727, 3.649, 9.72], [8.754, 4.261, 7.286]], "O": [[3.853, 2.055, 2.111], [3.39, 2.557, 7.155], [8.703, 8.202, 0.368], [1.543, 7.712, 8.649], [8.245, 4.085, 2.023], [3.281, 4.564, 2.68], [4.548, 0.346, 6.3], [9.885, 2.446, 0.64], [7.3, 7.177, 4.344], [9.258, 8.874, 8.51], [10.232, 9.749, 1.856], [7.289, 1.75, 8.618], [1.539, 4.926, 8.572], [5.556, 8.838, 5.308], [10.279, 5.671, 5.232], [2.247, 6.396, 4.058], [0.445, 9.138, 5.394], [5.786, 8.729, 1.762], [5.062, 5.914, 4.009], [1.755, 10.356, 2.515], [1.399, 8.416, 1.084], [7.212, 2.158, 0.571], [1.888, 3.287, 0.889], [4.31, 4.67, 6.166], [1.652, 6.56, 6.495], [0.797, 0.157, 10.27], [5.928, 3.302, 3.069]], "Si": [[3.082, 5.166, 9.243], [10.311, 0.603, 7.589], [7.158, 8.608, 5.079], [7.36, 0.362, 3.358], [3.639, 6.054, 3.212], [1.402, 0.794, 3.728], [2.635, 7.335, 7.479], [1.799, 9.779, 6.131], [3.385, 3.419, 5.768], [1.975, 0.459, 9.147], [8.503, 2.891, 8.395], [4.982, 1.976, 3.325], [8.862, 7.642, 9.499], [9.18, 4.463, 5.543], [8.903, 9.708, 0.964], [2.727, 7.562, 0.664], [9.691, 10.062, 5.053], [7.491, 3.471, 3.376], [0.976, 6.281, 9.325], [6.444, 5.904, 4.887], [4.69, 9.375, 6.573], [8.424, 3.257, 0.653], [4.783, 9.657, 9.533], [8.621, 5.33, 8.722], [2.659, 3.13, 2.31], [1.323, 5.687, 5.227], [7.276, 0.934, 10.103], [3.545, 2.222, 8.691], [10.153, 1.251, 10.192], [6.587, 7.521, 7.65]]}}, "notes_on_the_results": {"known_limit": "Over the 6 cells of amorphous Si₇₈B₂₂ oxynitride with 53% N, 5 of the 51 B atoms have only two neighbours. The learned potential's fast quench often leaves such atoms, so boron's coordination here, and the properties that depend on it, needn't be a real glass's."}, "run_times": ["melt and quench on the learned potential PET-MAD-S 1.6 (with VASP's single points, to correct its pressure), 6 runs (95 to 97 atoms): 5,120 to 6,515 s each on 4 vCPUs (AMD EPYC, Intel Xeon).", "r²SCAN+rVV10 relaxation in VASP, 6 runs (95 to 97 atoms): 119 to 569 s each on 16 vCPUs (AMD EPYC, Intel Xeon).", "r²SCAN response to a field in VASP, 4 runs (95 to 97 atoms): 457 to 1,548 s each on 16 vCPUs (AMD EPYC, Intel Xeon).", "r²SCAN+rVV10 force constants in VASP, 4 runs (95 to 97 atoms): 287 to 808 s each on 16 vCPUs (AMD EPYC, Intel Xeon).", "r²SCAN+rVV10 elastic constants in VASP, 6 runs (95 to 97 atoms): 429 to 926 s each on 16 vCPUs (AMD EPYC, Intel Xeon).", "HSE06 levels in VASP, 4 runs (95 to 97 atoms): 57 to 156 s each on 16 vCPUs (AMD EPYC, Intel Xeon).", "r²SCAN optical spectrum in VASP, 4 runs (95 to 97 atoms): 458 to 1,074 s each on 16 vCPUs (AMD EPYC, Intel Xeon)."]}